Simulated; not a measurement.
{"series": "Core levels after adsorption of trimethylsilyl compounds, Me3SiX, on bare CoSi₂(111), ending in a Si–Co–Si trilayer", "what_changes": "the group X", "about": "These values are gathered from the members' own records, and the series may have further members that aren't given here. A pair of members is compared in the methods that have both. The methods disagree on it if two put it in opposite orders, each by more than any stated margin, and it's otherwise too close to tell if one is within that margin. Signs are counted likewise. A percentage is null where the mean size is within the margin. Agreement between methods doesn't show that they're right.", "quantities": [{"quantity": "Si 2p3/2 binding energy from the Fermi level, in eV", "methods_and_checks": ["Plane-wave PAW DFT in VASP 6.6.1, as the difference of total energies with and without a core hole, corrected on a surface for the hole's periodic images. Each functional takes the same structure, which r²SCAN+rVV10 in our DFT code relaxed, mostly from a learned potential's proposal. Each element's binding energies are tied to one measured line, so the functionals' agreement on their size shows little, and it's their changes between members that test them. The runs have a frozen core, and on our test molecules r²SCAN's 2p shifts of Al, Si, P and S were on average 6 to 7% larger than all-electron PySCF's, by up to 0.6 eV, and some metals' were off by as large a share or more. A small shift whose initial- and final-state parts nearly cancel can be off by a larger one. A member with unlike atoms of an element gives the sort that its note names. Unless the quantity names an element, that atom can be of another element from one member to the next, as the one that binds comes first. Outside metals each face has its own zero, its vacuum level, so a change of binding energy between faces includes that of their potentials, and spectra wouldn't show it as it stands. Members can differ in their site and coverage, and their own records have the known errors."], "members": [{"member": "SiMe3(OH)", "note": "2p3/2 of Si in SiMe3(OH), bonded to O and 3 C; its own record has a doubt; its sort is unchecked against measurements. With a hole in every cell the work function is under 2 eV, so the species probably draws too many electrons.", "r²SCAN": 101.68, "RPBE": 101.66, "PBEsol": 101.61}, {"member": "SiMe3(OMe)", "note": "2p3/2 of Si in SiMe3(OMe), bonded to O and 3 C; its own record has a doubt; its sort is unchecked against measurements. With a hole in every cell the work function is under 2 eV, so the species probably draws too many electrons.", "r²SCAN": 101.58, "RPBE": 101.55, "PBEsol": 101.52}, {"member": "SiMe3(NMe2)", "note": "2p3/2 of Si in SiMe3(NMe2), bonded to 3 C and N; its own record has a doubt; its sort is unchecked against measurements. With a hole in every cell the work function is under 2 eV, so the species probably draws too many electrons.", "r²SCAN": 101.2, "RPBE": 101.23, "PBEsol": 101.2}], "agreement": {"margin": 0.1, "all methods": {"on_each_member's_sign": {"agree": 3, "disagree": 0}, "on_each_pair's_order": {"agree": 2, "disagree": 0, "too_close_to_tell": 1}}, "RPBE against r²SCAN": {"on_each_member's_sign": {"agree": 3, "disagree": 0}, "on_each_pair's_order": {"agree": 2, "disagree": 0, "too_close_to_tell": 1}, "mean_difference": -0.00667, "mean_absolute_difference_as_percent_of_the_mean_size": 0.0, "mean_absolute_difference_in_changes_between_members_as_percent_of_their_mean_size": 12.5}, "PBEsol against r²SCAN": {"on_each_member's_sign": {"agree": 3, "disagree": 0}, "on_each_pair's_order": {"agree": 2, "disagree": 0, "too_close_to_tell": 1}, "mean_difference": -0.0433, "mean_absolute_difference_as_percent_of_the_mean_size": 0.0, "mean_absolute_difference_in_changes_between_members_as_percent_of_their_mean_size": 14.6}}}, {"quantity": "shift of the named atom's line from the free molecule's, in eV", "methods_and_checks": ["Plane-wave PAW DFT in VASP 6.6.1, as the difference of total energies with and without a core hole, corrected on a surface for the hole's periodic images. Each functional takes the same structure, which r²SCAN+rVV10 in our DFT code relaxed, mostly from a learned potential's proposal. Each element's binding energies are tied to one measured line, so the functionals' agreement on their size shows little, and it's their changes between members that test them. The runs have a frozen core, and on our test molecules r²SCAN's 2p shifts of Al, Si, P and S were on average 6 to 7% larger than all-electron PySCF's, by up to 0.6 eV, and some metals' were off by as large a share or more. A small shift whose initial- and final-state parts nearly cancel can be off by a larger one. A member with unlike atoms of an element gives the sort that its note names. Unless the quantity names an element, that atom can be of another element from one member to the next, as the one that binds comes first. Outside metals each face has its own zero, its vacuum level, so a change of binding energy between faces includes that of their potentials, and spectra wouldn't show it as it stands. Members can differ in their site and coverage, and their own records have the known errors."], "members": [{"member": "SiMe3(OH)", "note": "2p3/2 of Si in SiMe3(OH), bonded to O and 3 C; counted from free SiMe3(OH)'s Si bonded to O and 3 C; its own record has a doubt; its sort is unchecked against measurements. With a hole in every cell the work function is under 2 eV, so the species probably draws too many electrons.", "r²SCAN": 0.5, "RPBE": 0.33, "PBEsol": 0.35}, {"member": "SiMe3(OMe)", "note": "2p3/2 of Si in SiMe3(OMe), bonded to O and 3 C; counted from free SiMe3(OMe)'s Si bonded to O and 3 C; its own record has a doubt; its sort is unchecked against measurements. With a hole in every cell the work function is under 2 eV, so the species probably draws too many electrons.", "r²SCAN": 0.55, "RPBE": 0.38, "PBEsol": 0.41}, {"member": "SiMe3(NMe2)", "note": "2p3/2 of Si in SiMe3(NMe2), bonded to 3 C and N; counted from free SiMe3(NMe2)'s Si bonded to N and 3 C; its own record has a doubt; its sort is unchecked against measurements. With a hole in every cell the work function is under 2 eV, so the species probably draws too many electrons.", "r²SCAN": 0.64, "RPBE": 0.51, "PBEsol": 0.54}], "agreement": {"margin": 0.1, "all methods": {"on_each_member's_sign": {"agree": 3, "disagree": 0}, "on_each_pair's_order": {"agree": 1, "disagree": 0, "too_close_to_tell": 2}}, "RPBE against r²SCAN": {"on_each_member's_sign": {"agree": 3, "disagree": 0}, "on_each_pair's_order": {"agree": 1, "disagree": 0, "too_close_to_tell": 2}, "mean_difference": -0.157, "mean_absolute_difference_as_percent_of_the_mean_size": 27.8, "mean_absolute_difference_in_changes_between_members_as_percent_of_their_mean_size": null}, "PBEsol against r²SCAN": {"on_each_member's_sign": {"agree": 3, "disagree": 0}, "on_each_pair's_order": {"agree": 1, "disagree": 0, "too_close_to_tell": 2}, "mean_difference": -0.13, "mean_absolute_difference_as_percent_of_the_mean_size": 23.1, "mean_absolute_difference_in_changes_between_members_as_percent_of_their_mean_size": null}}}, {"quantity": "O 1s binding energy from the Fermi level, in eV", "methods_and_checks": ["Plane-wave PAW DFT in VASP 6.6.1, as the difference of total energies with and without a core hole, corrected on a surface for the hole's periodic images. Each functional takes the same structure, which r²SCAN+rVV10 in our DFT code relaxed, mostly from a learned potential's proposal. Each element's binding energies are tied to one measured line, so the functionals' agreement on their size shows little, and it's their changes between members that test them. The runs have a frozen core, and on our test molecules r²SCAN's 2p shifts of Al, Si, P and S were on average 6 to 7% larger than all-electron PySCF's, by up to 0.6 eV, and some metals' were off by as large a share or more. A small shift whose initial- and final-state parts nearly cancel can be off by a larger one. A member with unlike atoms of an element gives the sort that its note names. Unless the quantity names an element, that atom can be of another element from one member to the next, as the one that binds comes first. Outside metals each face has its own zero, its vacuum level, so a change of binding energy between faces includes that of their potentials, and spectra wouldn't show it as it stands. Members can differ in their site and coverage, and their own records have the known errors."], "members": [{"member": "SiMe3(OH)", "note": "1s of O in SiMe3(OH), bonded to H and Si, and to Si of the surface; its sort is unchecked against measurements", "r²SCAN": 533.26, "RPBE": 533.2, "PBEsol": 533.25}, {"member": "SiMe3(OMe)", "note": "1s of O in SiMe3(OMe), bonded to C and Si, and to Si of the surface; its sort is unchecked against measurements", "r²SCAN": 533.12, "RPBE": 533.07, "PBEsol": 533.18}], "agreement": {"margin": 0.1, "all methods": {"on_each_member's_sign": {"agree": 2, "disagree": 0}, "on_each_pair's_order": {"agree": 0, "disagree": 0, "too_close_to_tell": 1}}, "RPBE against r²SCAN": {"on_each_member's_sign": {"agree": 2, "disagree": 0}, "on_each_pair's_order": {"agree": 1, "disagree": 0}, "mean_difference": -0.055, "mean_absolute_difference_as_percent_of_the_mean_size": 0.0, "mean_absolute_difference_in_changes_between_members_as_percent_of_their_mean_size": 7.1}, "PBEsol against r²SCAN": {"on_each_member's_sign": {"agree": 2, "disagree": 0}, "on_each_pair's_order": {"agree": 0, "disagree": 0, "too_close_to_tell": 1}, "mean_difference": 0.025, "mean_absolute_difference_as_percent_of_the_mean_size": 0.0, "mean_absolute_difference_in_changes_between_members_as_percent_of_their_mean_size": 50.0}}}, {"quantity": "C 1s binding energy from the Fermi level, in eV", "methods_and_checks": ["Plane-wave PAW DFT in VASP 6.6.1, as the difference of total energies with and without a core hole, corrected on a surface for the hole's periodic images. Each functional takes the same structure, which r²SCAN+rVV10 in our DFT code relaxed, mostly from a learned potential's proposal. Each element's binding energies are tied to one measured line, so the functionals' agreement on their size shows little, and it's their changes between members that test them. The runs have a frozen core, and on our test molecules r²SCAN's 2p shifts of Al, Si, P and S were on average 6 to 7% larger than all-electron PySCF's, by up to 0.6 eV, and some metals' were off by as large a share or more. A small shift whose initial- and final-state parts nearly cancel can be off by a larger one. A member with unlike atoms of an element gives the sort that its note names. Unless the quantity names an element, that atom can be of another element from one member to the next, as the one that binds comes first. Outside metals each face has its own zero, its vacuum level, so a change of binding energy between faces includes that of their potentials, and spectra wouldn't show it as it stands. Members can differ in their site and coverage, and their own records have the known errors."], "members": [{"member": "SiMe3(OH)", "note": "1s of C in SiMe3(OH), bonded to 3 H and Si; its own record has a doubt; its sort is unchecked against measurements. With a hole in every cell the work function is under 2 eV, so the species probably draws too many electrons.", "r²SCAN": 284.57, "RPBE": 284.7, "PBEsol": 284.63}, {"member": "SiMe3(OMe)", "note": "1s of C in SiMe3(OMe), bonded to 3 H and O; its sort is unchecked against measurements", "r²SCAN": 286.37, "RPBE": 286.31, "PBEsol": 286.28}, {"member": "SiMe3(NMe2)", "note": "1s of C in SiMe3(NMe2), bonded to 3 H and N; its sort is unchecked against measurements", "r²SCAN": 285.59, "RPBE": 285.61, "PBEsol": 285.58}], "agreement": {"margin": 0.1, "all methods": {"on_each_member's_sign": {"agree": 3, "disagree": 0}, "on_each_pair's_order": {"agree": 3, "disagree": 0}}, "RPBE against r²SCAN": {"on_each_member's_sign": {"agree": 3, "disagree": 0}, "on_each_pair's_order": {"agree": 3, "disagree": 0}, "mean_difference": 0.03, "mean_absolute_difference_as_percent_of_the_mean_size": 0.0, "mean_absolute_difference_in_changes_between_members_as_percent_of_their_mean_size": 10.6}, "PBEsol against r²SCAN": {"on_each_member's_sign": {"agree": 3, "disagree": 0}, "on_each_pair's_order": {"agree": 3, "disagree": 0}, "mean_difference": -0.0133, "mean_absolute_difference_as_percent_of_the_mean_size": 0.0, "mean_absolute_difference_in_changes_between_members_as_percent_of_their_mean_size": 8.3}}}, {"quantity": "shift from the substrate's own line, of a surface atom that the species has changed, in eV", "methods_and_checks": ["Plane-wave PAW DFT in VASP 6.6.1, as the difference of total energies with and without a core hole, corrected on a surface for the hole's periodic images. Each functional takes the same structure, which r²SCAN+rVV10 in our DFT code relaxed, mostly from a learned potential's proposal. Each element's binding energies are tied to one measured line, so the functionals' agreement on their size shows little, and it's their changes between members that test them. The runs have a frozen core, and on our test molecules r²SCAN's 2p shifts of Al, Si, P and S were on average 6 to 7% larger than all-electron PySCF's, by up to 0.6 eV, and some metals' were off by as large a share or more. A small shift whose initial- and final-state parts nearly cancel can be off by a larger one. A member with unlike atoms of an element gives the sort that its note names. Unless the quantity names an element, that atom can be of another element from one member to the next, as the one that binds comes first. Outside metals each face has its own zero, its vacuum level, so a change of binding energy between faces includes that of their potentials, and spectra wouldn't show it as it stands. Members can differ in their site and coverage, and their own records have the known errors."], "members": [{"member": "SiMe3(OH)", "note": "2p3/2 of surface Si bonded to 3 Co and 3 Si, and to O of the species; its sort is unchecked against measurements", "r²SCAN": 0.31, "RPBE": 0.27, "PBEsol": 0.27}, {"member": "SiMe3(OMe)", "note": "2p3/2 of surface Si bonded to 3 Co, and to O of the species; its sort is unchecked against measurements", "r²SCAN": 0.13, "RPBE": 0.1, "PBEsol": 0.12}, {"member": "SiMe3(NMe2)", "note": "2p3/2 of surface Si bonded to 3 Co, and to N of the species; its sort is unchecked against measurements", "r²SCAN": -0.09, "RPBE": -0.1, "PBEsol": -0.07}], "agreement": {"margin": 0.1, "all methods": {"on_each_member's_sign": {"agree": 1, "disagree": 0, "too_close_to_tell": 2}, "on_each_pair's_order": {"agree": 3, "disagree": 0}}, "RPBE against r²SCAN": {"on_each_member's_sign": {"agree": 1, "disagree": 0, "too_close_to_tell": 2}, "on_each_pair's_order": {"agree": 3, "disagree": 0}, "mean_difference": -0.0267, "mean_absolute_difference_as_percent_of_the_mean_size": 15.1, "mean_absolute_difference_in_changes_between_members_as_percent_of_their_mean_size": 7.5}, "PBEsol against r²SCAN": {"on_each_member's_sign": {"agree": 2, "disagree": 0, "too_close_to_tell": 1}, "on_each_pair's_order": {"agree": 3, "disagree": 0}, "mean_difference": -0.01, "mean_absolute_difference_as_percent_of_the_mean_size": 13.2, "mean_absolute_difference_in_changes_between_members_as_percent_of_their_mean_size": 15.0}}}]}